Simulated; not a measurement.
{"film": "amorphous In–Ga oxide (In:Ga = 1:5)", "defect": "a proton", "series": "Protons in whole cells of amorphous In–Ga–Zn oxides, from film to film", "method": "Plane-wave PAW DFT in our DFT code, at the one k-point (¼, ¼, ¼) and at the film's own fixed lattice. r²SCAN found the structures, with the middle of a smooth cutoff at 330 eV in the searches and then at 540 eV. HSE06, DD-PBE0 and HISS are single points at those structures, at 510 eV. DD-PBE0 has 1/ε∞ = 0.298 of exact exchange, by the film's calculated ε∞, and HISS is a double range-separated hybrid. An even number of electrons was relaxed without spin, and then tested for a lower magnetic state in r²SCAN, but not in the hybrids. \"HSE06, relaxed\" has each structure converged again in HSE06. The search alone was at the k-point (½, ½, ½). A site is named by the metals about its O in the perfect film. The proton was relaxed from three starts on every O, and from more on the lower ones, with no anneal of the film. The hydride was relaxed in holes throughout the cell, and again about the lowest. A minimum or a hop wasn't kept if its atoms that move over 0.5 Å are 20 or more, and form a chain across the cell, and so join their own images. A glass can relax for good when it's disturbed. So at low or limiting minima the defect was undone and the film relaxed, and any gain of over 0.05 eV was added back there, and at each minimum that is nearer to that film than to the first. That test can miss a gain, so a low site may still owe some of its depth to one. It can also find a gain that a form hadn't taken, which puts that form too high. At −1, H was also searched throughout the cell as a hydroxyl beside two electrons that metals trap, mostly by drawing two metals together as the O between them made way. That search was at (¼, ¼, ¼), and passed over any form whose undoing left the glass itself lower. Each such form has its own correction for images. It had no hops, so how fast it arises is unknown. Hops between those minima were then tried in rounds, the likeliest to carry the flow first, by nudged elastic bands or from guessed saddles, and each saddle was converged and relaxed down both sides. It gets the lesser of their gains, and lies no lower than either. A converged elastic band also joins its own ends, at its top, and a low one that failed to was run longer, with twice the images. A band can step over a narrow saddle or a gain, or pass through a minimum or a hop that spans the cell, and so may join its ends too low. The search paired only minima whose O lie within 3.5 Å in the perfect film, and tried at most two hops between two O. But the film can shift two O together, so a last stage also allowed pairs whose O lie further apart, and any hop that was guessed to be low. It tried those that were likely to lower the way across, in up to six rounds. The long-range barrier is the top of the lowest way that was found from a site to its own periodic image, over the cell's lowest site, without the zero-point energy. The diffusivity D is that of one defect in equilibrium on the whole periodic network, as the mean of three axes. The search aims at the lowest way in any direction, so D is often that of one channel, which repeats from cell to cell. Rates are from harmonic transition-state theory with quantum modes and no thermal expansion, times Skodje and Truhlar's tunnelling factor for a parabolic barrier. A prefactor is one saddle's rate divided by exp(−barrier/kT), so it includes the zero-point energy, which the barrier leaves out. Every method's rate has r²SCAN's prefactor, in which any other mode within 15 cm⁻¹ of zero counts as 15. The modes are the whole cell's, at the search's settings. A site's share of the time includes its vibrations' free energy, and a rate from the lowest site counts only for that site's share. Only the sites and saddles that matter most were converged at 540 eV, and have their own hybrids and modes. The rest keep the search's energies, moved as those moved on average, though a hybrid can reorder them by a few tenths of an eV. A linear fit of ours, of the hybrids' energies to interatomic distances, then picked any further minima of charge +1 that a hybrid might put under the lowest, and up to three of those were converged too. One was passed over if it lay in another relaxed film, or if its own or a neighbour's undoing showed a gain in r²SCAN, or by that fit one of over half its depth in a hybrid. No value is the fit's. It also picked saddles to converge, where their assumed heights made a hybrid's way across seem too low or too high. A step's free energy is never taken as lower than that of either end. Where unconverged minima more than halved D in that way, the weightiest were converged too. A missed hop would make D too low, and a missed deeper site too high. A real film also has rarer and deeper sites than one cell, and other defects that trap, so fewer defects should move more slowly there. A formation energy has the Fermi level at the same method's conduction edge, with the atoms at rest, counts O from ½O₂ and H from ½H₂, and has Kumagai and Oba's correction for a charge's images, as the mean over the cell's converged structures at that charge. The level is the Fermi level at which the lowest forms that were found at the two charges tie, wherever they lie in the cell. It's counted from that edge, so one in the gap is negative. D at the edge is for the Fermi level at the conduction edge, if the proton freely becomes the cell's lowest hydride or, where that was searched, its lowest hydroxyl beside two trapped electrons, which are assumed not to move. It counts H's own three modes in each. A hydride can in fact hop, which may raise it by several decades where the (+1/−1) level is in the gap, while a lower form at −1 would lower it. In, Ga and Zn count as bonded to O within 2.65, 2.35 and 2.5 Å, and to H within 2.45, 2.2 and 2.25. A bond to O is broken or made if it passes that by 0.15 Å on both sides.", "film's_making": "The film is modelled by 8 cubic, periodic and stoichiometric cells of 180 atoms, with no surface and no hydrogen of their own. A learned potential cooled each from a melt, at 10 K/ps from 1,900 to 700 K, at no pressure. r²SCAN relaxed the cells to zero pressure, though a cube keeps a shear stress of about 1 GPa, and aged them: it put a vacancy (neutral, and +2) or a proton at each O, or a hydride beside each metal atom, relaxed, undid that and relaxed again, and kept any form that was over 0.04 eV lower with no O–O or metal–metal bond. A wider search can still find lower ones. A sputtered or ALD film isn't made so, and its structure may differ.", "known_errors": "In six cells of different compositions, r²SCAN's search went on with more starts at every O and about 70% more hops, but within its limits on which minima it pairs. That moved the barrier by at most 0.04 eV (3%), and D at 300 °C by at most 0.4 of a decade. An anneal by a learned potential, of 32 ps at up to 900 K, then led to a deeper site in two, by 0.12 and 0.18 eV (9 and 15% of the barrier, and about a decade in D), or in all six, by up to 0.5, if changes that span the cell count. In 14 cells the lowest site and the two weightiest saddles were converged again in a cell eight times as large, in r²SCAN at the lower cutoff and with no new search. The heights of 27 saddles moved by 0.12 eV (root mean square; 9% of the mean barrier), and by up to 0.3, while 1 didn't converge. None of those cells was of lowered density. Some of a site's depth in a hybrid may be a gain of the film's that r²SCAN lacks. The remaining tests were of single hops in such films. At the full cutoff and with opposite finite differences, 12 hops' r²SCAN prefactors moved by 0.08 of a decade (root mean square; 20%), but the harmonic approximation itself wasn't tested. At the same structures, 31 r²SCAN barriers differed in VASP by 0.05 eV (root mean square; 6%). Against the RPA at the same structures, 36 barriers of defects with H were on average 12% lower in r²SCAN, and 7 to 8% in HSE06 and DD-PBE0, while HISS's scattered by 12%. For 24 of bare vacancies, the root mean square difference was 5% in HSE06 and DD-PBE0, 10% in r²SCAN and 14% in HISS.", "lab_check": "For H⁺ in crystalline In₂O₃, HSE06's diffusivity at 450 °C was 6 times the measured one, within our bar of 30 times, but its activation energy was 44% (0.21 eV) too high, which misses our bar of 25%. In amorphous InGaZnO₄, HSE06's diffusivity (a geometric mean of eight cells) was off from four measured ones by a factor of 12 (from the logarithms' root mean square), within the bar of 30, being about 12 times too low at 100 °C and 19 times too high at 400. Its activation energy was 54% (0.44 eV) over the slope through those four, which misses the bar of 25%, and the other methods' were 46 to 68% over. The search was widened after the first comparison, in which HSE06 had a factor of 14 and 61%. The four are from one study, by way of a later paper's figure, of films rich in H whose ratio we took to be 1:1:1, and don't lie on one line: deuterium's slope up to 200 °C is 0.89 eV, and H's from 300 °C is 1.29. In crystalline ZnO, where we set no bar as measured slopes disagree, HSE06's diffusivity at 300 °C was about 85 times two measured ones, which traps may lower. Models of films' anneals and transistors' drift that were built on like calculations have missed their tests against measurements.", "cell": {"name": "cell 7", "atoms": "In12 Ga60 O108", "side_Å": 12.94, "film's_density_g/cm³": 5.5, "defects_per_cm³": "5e+20"}, "search": "481 relaxations and 361 tried hops (1 of them in the last stage) gave 292 minima and 293 saddles that were kept. Of those, 7 sites and 8 tops were converged at 540 eV and kept, which in r²SCAN at 300 °C have 100% of the defect's time and 88% of the resistance. The main ones are given.", "lowest_sites": [{"site": "O 136 (InGa2)", "hydrogen": [{"nearest_O_Å": 1.009, "next_O_Å": 1.54, "between_those_O_Å": 2.54, "nearest_O's_metals": "Ga at 1.88 Å (4 O), In at 2.15 Å (5 O)", "Bader_charge_e": 0.64}], "film's_change": {"furthest_move": "O by 1.64 Å", "move_over_0.5_Å": "1 O, 1 Ga and 1 In", "bonds_broken": "1 In–O and 4 Ga–O", "bonds_made": "1 In–O and 1 Ga–O"}, "over_the_lowest_eV": {"r²SCAN": 0.0, "HSE06": 0.0, "DD-PBE0": 0.0, "HISS": 0.0, "HSE06, relaxed": 0.0}, "share_of_the_defect's_time_in_r²SCAN": {"100 °C": "93%", "400 °C": "57%"}, "notes": ["This site came from another search of the cell, and was added once this one had ended. No hop from it or form at −1 about it was tried here, so the long-range barrier and D hold only once it's in equilibrium with the other sites. The lowest way out of it that a search at a single site found was 0.72 eV high in r²SCAN."]}, {"site": "O 72 (InGa2)", "hydrogen": [{"nearest_O_Å": 0.982, "next_O_Å": 1.76, "between_those_O_Å": 2.7, "nearest_O's_metals": "Ga at 1.86 Å (5 O), In at 2.25 Å (6 O)", "Bader_charge_e": 0.62}], "film's_change": {"furthest_move": "O by 0.83 Å", "move_over_0.5_Å": "1 O", "bonds_broken": "2 Ga–O"}, "over_the_lowest_eV": {"r²SCAN": 0.1, "HSE06": 0.12, "DD-PBE0": 0.11, "HISS": 0.15, "HSE06, relaxed": 0.1}, "share_of_the_defect's_time_in_r²SCAN": {"100 °C": "5%", "400 °C": "16%"}}], "lowest_way_across_in_r²SCAN": {"steps": 19, "sites": "O 77 (Ga3), O 76 (Ga3), O 112 (InGa2), O 168 (InGa3), O 121 (InGa2), O 140 (Ga3), O 79 (InGa3), O 107 (InGa2), O 124 (Ga4), O 77 (Ga3)"}, "limiting_steps": [{"step": "the proton turns on its O", "top": "a saddle", "sites": ["InGa2"], "H_moves_Å": 1.55, "film's_change": {"furthest_move": "In by 0.16 Å"}, "hydrogen": [{"nearest_O_Å": 0.958, "next_O_Å": 2.27, "between_those_O_Å": 3.14, "nearest_O's_metals": "Ga at 1.89 Å (4 O), Ga at 1.92 Å (5 O)", "Bader_charge_e": 0.57}], "atoms_within_3.5_Å_of_the_moving_H_xyz": "H 0.00 0.00 0.00; O -0.24 -0.77 -0.52; O -0.12 2.23 0.42; O 2.26 -0.12 -0.33; In 1.75 1.37 1.06; Ga -2.13 -1.15 -0.53; Ga 0.66 -1.05 -2.15; Ga -1.83 2.05 -0.51; O -2.18 -1.09 1.38; O -2.52 0.53 -1.45; O 0.84 0.67 2.76; O -0.59 2.06 -2.16; Ga 0.72 3.11 -1.33; O -0.87 -0.89 -3.23; O -1.59 -2.73 -1.49", "imaginary_wavenumber_cm⁻¹": 214, "over_the_lowest_site_eV": {"r²SCAN": 1.32, "HSE06": 1.49, "DD-PBE0": 1.54, "HISS": 1.74, "HSE06, relaxed": 1.48}, "prefactor_from_r²SCAN's_lowest_site_THz": {"100 °C": 480.0, "200 °C": 410.0, "300 °C": 390.0, "400 °C": 380.0}, "share_of_the_network's_resistance_in_r²SCAN": {"100 °C": "29%", "400 °C": "12%"}, "sets_the_barrier_in": ["HISS"]}, {"step": "the proton turns on its O", "top": "a saddle", "sites": ["InGa2"], "H_moves_Å": 0.98, "film's_change": {"furthest_move": "In by 0.58 Å", "move_over_0.5_Å": "1 In", "bonds_made": "1 In–O"}, "hydrogen": [{"nearest_O_Å": 0.968, "next_O_Å": 2.1, "between_those_O_Å": 2.96, "nearest_O's_metals": "Ga at 1.91 Å (4 O), Ga at 1.96 Å (5 O)", "Bader_charge_e": 0.57}], "atoms_within_3.5_Å_of_the_moving_H_xyz": "H 0.00 0.00 0.00; O -0.01 -0.97 0.05; O 0.05 1.82 1.05; O -0.39 1.64 -1.52; Ga 0.86 -1.51 -1.56; Ga -1.69 1.68 0.14; Ga -1.89 -1.52 0.10; O -2.33 0.15 -0.82; In 1.84 0.79 1.63; O 2.51 -0.60 0.25; Ga 0.92 2.70 -0.70; O -0.68 -1.30 -2.63; O -1.95 -1.49 2.01; O 2.07 -0.37 -2.39; Ga -1.57 0.44 -2.74; O 2.58 1.99 -0.26; O -1.34 -3.11 -0.84; Ga 3.26 0.47 -1.16", "imaginary_wavenumber_cm⁻¹": 103, "over_the_lowest_site_eV": {"r²SCAN": 1.32, "HSE06": 1.47, "DD-PBE0": 1.52, "HISS": 1.71, "HSE06, relaxed": 1.46}, "prefactor_from_r²SCAN's_lowest_site_THz": {"100 °C": 110.0, "200 °C": 100.0, "300 °C": 100.0, "400 °C": 100.0}, "share_of_the_network's_resistance_in_r²SCAN": {"100 °C": "29%", "400 °C": "12%"}}, {"step": "the proton moves to another O", "top": "a saddle", "sites": ["Ga3", "Ga3"], "H_moves_Å": 2.46, "film's_change": {"furthest_move": "O by 0.72 Å", "move_over_0.5_Å": "2 O", "bonds_broken": "1 Ga–O", "bonds_made": "1 Ga–O"}, "hydrogen": [{"nearest_O_Å": 1.086, "next_O_Å": 1.37, "between_those_O_Å": 2.39, "nearest_O's_metals": "Ga at 1.92 Å (5 O), Ga at 1.99 Å (6 O), Ga at 2.13 Å (5 O)", "Bader_charge_e": 0.61}], "atoms_within_3.5_Å_of_the_moving_H_xyz": "H 0.00 0.00 0.00; O -0.11 -0.62 0.89; O 0.28 0.19 -1.33; Ga 0.92 -1.81 -0.34; Ga 1.32 1.59 -0.87; Ga -2.02 -0.40 0.95; O 0.59 2.47 0.56; O -2.45 -0.11 -0.90; Ga -1.26 -0.40 -2.44; O -0.66 -2.29 -1.58; O 2.28 -1.29 1.21; O -1.77 1.13 2.05; Ga -0.13 1.99 2.20; Ga 1.06 -0.86 2.65; O 2.43 -1.60 -1.31; O 1.30 0.98 2.93; O -2.16 -2.34 1.11; O 3.10 1.25 -0.47", "imaginary_wavenumber_cm⁻¹": 308, "over_the_lowest_site_eV": {"r²SCAN": 1.5, "HSE06": 1.6, "DD-PBE0": 1.65, "HISS": 1.84, "HSE06, relaxed": 1.59}, "prefactor_from_r²SCAN's_lowest_site_THz": {"100 °C": 1200.0, "200 °C": 700.0, "300 °C": 490.0, "400 °C": 390.0}, "share_of_the_network's_resistance_in_r²SCAN": {"100 °C": "17%", "400 °C": "15%"}}, {"step": "the proton moves to another O", "top": "a saddle", "sites": ["Ga4", "Ga3"], "H_moves_Å": 1.43, "film's_change": {"furthest_move": "O by 0.57 Å", "move_over_0.5_Å": "1 O", "bonds_made": "2 Ga–O"}, "hydrogen": [{"nearest_O_Å": 1.11, "next_O_Å": 1.31, "between_those_O_Å": 2.38, "nearest_O's_metals": "Ga at 1.95 Å (4 O), Ga at 2.01 Å (5 O), Ga at 2.09 Å (4 O)", "Bader_charge_e": 0.62}], "atoms_within_3.5_Å_of_the_moving_H_xyz": "H 0.00 0.00 0.00; O -0.75 0.26 -0.78; O 0.50 -0.59 1.06; Ga -1.46 -1.51 0.06; Ga 2.18 -0.78 0.10; Ga -1.18 2.02 0.11; O 0.67 2.34 0.07; O -2.10 -0.62 1.53; Ga -0.77 0.47 -2.71; O 2.51 0.33 -1.36; Ga -0.68 0.14 2.79; Ga 1.62 1.99 -1.51; O -1.22 1.94 2.02; O -2.16 -1.80 -1.58; Ga 0.55 -2.60 1.85; O -0.81 -3.12 0.67; O 2.06 -2.55 0.64; O 0.05 2.11 -2.58; O -3.05 1.66 -0.16", "over_the_lowest_site_eV": {"r²SCAN": 1.39, "HSE06": 1.5, "DD-PBE0": 1.55, "HISS": 1.73, "HSE06, relaxed": 1.49}, "share_of_the_network's_resistance_in_r²SCAN": {"100 °C": "10%", "400 °C": "13%"}, "sets_the_barrier_in": ["r²SCAN", "HSE06", "DD-PBE0", "HSE06, relaxed"]}], "long-range_barrier_eV": {"r²SCAN": 1.39, "HSE06": 1.5, "DD-PBE0": 1.55, "HISS": 1.74, "HSE06, relaxed": 1.49}, "its_range_across_methods": {"eV": 0.35, "percent_of_their_mean": 23}, "that_barrier_plus_the_lowest_site's_formation_energy_eV": {"r²SCAN": 0.59, "HSE06": 0.83, "DD-PBE0": 1.33, "HISS": 1.27, "HSE06, relaxed": 0.86}, "level_(+1/−1)_between_the_lowest_forms,_with_H⁻_alone_at_−1,_from_the_conduction_edge_eV": {"r²SCAN": 0.69, "HSE06": 0.55, "DD-PBE0": 0.07, "HISS": 0.25, "HSE06, relaxed": 0.51}, "that_level_with_the_lower_of_H⁻_and_a_hydroxyl_beside_two_trapped_electrons_eV": {"r²SCAN": 0.6, "HSE06": 0.43, "DD-PBE0": -0.02, "HISS": 0.24, "HSE06, relaxed": 0.39}, "methods_agree_on_that_one's_sign": false, "diffusivity": {"100 °C": {"log10_of_D_in_cm²/s": {"r²SCAN": -18.7, "HSE06": -20.1, "DD-PBE0": -20.7, "HISS": -23.1, "HSE06, relaxed": -19.9}, "range_in_decades": 4.4, "log10_of_D_at_the_edge": {"r²SCAN": -18.7, "HSE06": -20.1, "DD-PBE0": -21.6, "HISS": -23.1, "HSE06, relaxed": -19.9}, "proton's_over_deuteron's_in_r²SCAN": 1.3}, "200 °C": {"log10_of_D_in_cm²/s": {"r²SCAN": -14.9, "HSE06": -15.9, "DD-PBE0": -16.4, "HISS": -18.2, "HSE06, relaxed": -15.8}, "range_in_decades": 3.3, "log10_of_D_at_the_edge": {"r²SCAN": -14.9, "HSE06": -15.9, "DD-PBE0": -17.2, "HISS": -18.2, "HSE06, relaxed": -15.8}, "proton's_over_deuteron's_in_r²SCAN": 1.3}, "300 °C": {"log10_of_D_in_cm²/s": {"r²SCAN": -12.4, "HSE06": -13.2, "DD-PBE0": -13.6, "HISS": -15.1, "HSE06, relaxed": -13.1}, "range_in_decades": 2.6, "log10_of_D_at_the_edge": {"r²SCAN": -12.4, "HSE06": -13.2, "HISS": -15.1, "HSE06, relaxed": -13.1}, "proton's_over_deuteron's_in_r²SCAN": 1.3}, "400 °C": {"log10_of_D_in_cm²/s": {"r²SCAN": -10.7, "HSE06": -11.3, "DD-PBE0": -11.7, "HISS": -12.9, "HSE06, relaxed": -11.3}, "range_in_decades": 2.1, "log10_of_D_at_the_edge": {"r²SCAN": -10.7, "HSE06": -11.3, "DD-PBE0": -12.4, "HISS": -12.9, "HSE06, relaxed": -11.3}, "proton's_over_deuteron's_in_r²SCAN": 1.3}}, "Arrhenius_fit_of_D": {"activation_energy_eV": {"r²SCAN": 1.32, "HSE06": 1.45, "DD-PBE0": 1.51, "HISS": 1.71, "HSE06, relaxed": 1.44}, "log10_of_D0_in_cm²/s": {"r²SCAN": -0.8, "HSE06": -0.5, "DD-PBE0": -0.4, "HISS": -0.1, "HSE06, relaxed": -0.5}}, "notes": ["The defect was undone at 62 minima of charge +1, and gains of up to 0.05 eV were added back at 1 of all 292.", "At 1 of these sites and saddles the modes failed, or didn't suit a minimum or a saddle, so the others' stand in."], "run_times": ["rough r²SCAN relaxations of a search, in our DFT code, 66 runs (180 atoms): 7 to 14 s each on one H200.", "rough r²SCAN searches for saddles, from guesses or nudged elastic bands, with their descents, in our DFT code, 118 runs (181 atoms): 28 to 111 s each on one H200.", "rough r²SCAN relaxations of a search, in our DFT code, 2 runs (180 atoms): 8 to 16 s each on one H100.", "rough r²SCAN searches for saddles, from guesses or nudged elastic bands, with their descents, in our DFT code, 2 runs (181 atoms): 46 to 68 s each on one H100.", "rough r²SCAN nudged elastic bands with twice the images, and their saddles and descents, in our DFT code (181 atoms): 27 s on one H200.", "rough r²SCAN searches for saddles, from guesses or nudged elastic bands, with their descents, in our DFT code (181 atoms): 407 s on 8 vCPUs (Intel Xeon).", "r²SCAN relaxation and single point, in our DFT code, 6 runs (181 atoms): 11 to 13 s each on one H200.", "single points in HSE06, DD-PBE0, HISS, with the search for lower states, in our DFT code, 14 runs (181 atoms): 36 to 47 s each on one H200.", "HSE06 relaxation and single point, in our DFT code, 5 runs (181 atoms): 20 to 26 s each on one H200.", "the whole cell's rough r²SCAN force constants, by finite differences, in our DFT code, 14 runs (181 atoms): 130 to 158 s each on one H200.", "HSE06 relaxation and single point, in our DFT code, 2 runs (181 atoms): 23 to 28 s each on one H100.", "r²SCAN saddle search and single point, in our DFT code, 8 runs (181 atoms): 12 to 22 s each on one H200.", "HSE06 saddle search and single point, in our DFT code, 8 runs (181 atoms): 26 to 37 s each on one H200.", "the molecule H₂ in each method, in our DFT code (2 atoms): 52 s on one H200.", "r²SCAN relaxation and single point, in our DFT code, 2 runs (180 to 181 atoms): 15 to 25 s each on one H100.", "single points in HSE06, DD-PBE0, HISS, with the search for lower states, in our DFT code, 2 runs (180 to 181 atoms): 64 to 77 s each on one H100.", "the whole cell's rough r²SCAN force constants, by finite differences, in our DFT code (181 atoms): 158 s on one H100."]}